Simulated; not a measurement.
{"reaction": "P(NMe2)3 → PH(NMe2)2 + MeN=CH2", "what": "β-Hydride elimination from NMe2 in tris(dimethylamino)phosphine, in the gas", "ligands": {"NMe2": "dimethylamido"}, "about": "Each species is calculated as one uncharged molecule in vacuum, in its lowest form found, whatever its form in a real solid, liquid or vapour. Molecules are chosen to fill series, and some have never been made.", "series": ["β-Hydride elimination from NMe2 in M(NMe2)3, in the gas", "β-Hydride elimination from X in PX3, in the gas"], "method": {"program": "The DFT code, in Gaussian basis sets, with all electrons and scalar relativity (X2C).", "structures": "Shapes, conformers and spins were searched with the learned potential OrbMol-v2. The lowest few of each spin were then relaxed in PBE0-D3(BJ), which also gave the harmonic vibrations. That used x2c-TZVPPall on C and H, and the energies' basis on other atoms.", "energies": "Single points on those structures, each with a search for lower electronic states, in x2c-TZVPPall (quadruple zeta from K on) with added diffuse functions, and with no counterpoise correction. Open shells are unrestricted, and so is a singlet where that lowers it. Each species has the spin that is lowest in ωB97M-V, which is the main method. ωB97M(2) is a double hybrid.", "CCSD(T)": "On restricted Hartree–Fock orbitals, in x2c-TZVPPall, plus MP2's change on going to x2c-QZVPPall with added diffuse functions. Hf to Hg instead have cc-pwCVTZ-PP and cc-pwCVQZ-PP, with core potentials. The valence is correlated, with any shells just under it, and the rest is frozen. It isn't extrapolated to a complete basis.", "thermal_terms": "An ideal gas at 1 bar, of rigid rotors with PBE0-D3(BJ)'s unscaled harmonic vibrations. The entropy of modes under about 100 cm⁻¹ is damped by Grimme's formula. Only one conformer counts, so entropies and free energies of floppy molecules are rough. All the methods share these terms, and the spin–orbit shift.", "charges_and_bond_orders": "Intrinsic charges and spin populations come from the DFT code's own form of intrinsic atomic orbitals, and bond orders are Wiberg–Mayer indices in similar orbitals.", "spin_orbit_coupling": "Only degenerate radicals' first-order lowering is counted, from their PBE0 orbitals, or for a free atom from the DFT code's built-in PBE atom."}, "check_against_measurements": "This kind of step is unchecked, as the check had no such case. On 16 measured enthalpies of reductive elimination (of H2, CH4, SiH4 or a halogen, mostly from groups 13 and 14), ωB97M-V is off by a mean of 11 kJ/mol (3.7%), and passes the marks that were set beforehand.", "check_of_the_search": "Of 139 random reactions that were searched again, with 2.5 times the effort and other random starts, 0 of 263 species and 2 of 32 saddles came out over 4 kJ/mol lower. The largest fall in a barrier was 41 kJ/mol (13%). The reaction enthalpies moved by a mean of 0.1 kJ/mol (0.04%). That leaves out 1 whose repeat hadn't ended.", "products_less_reactants": {"enthalpy_at_298_K_kJ_per_mol": {"ωB97M-V": 116.4, "PBE0-D3(BJ)": 122.1, "r²SCAN-D4": 115.8, "ωB97M(2)": 116.0, "CCSD(T)": 110.8}, "agreement": "The 5 values agree on its sign. They span 11 kJ/mol, or 10% of ωB97M-V's.", "its_parts_kJ_per_mol": {"ωB97M-V electronic energy": 130.5, "spin–orbit shift": 0.0, "PBE0-D3(BJ) zero-point energy": -15.3, "heating to 298 K": 1.3}, "PBE0-D3(BJ)_entropy_at_298_K_J_per_mol_K": 181, "ωB97M-V_Gibbs_energy_at_1_bar_kJ_per_mol": {"298 K": 62, "500 K": 25, "700 K": -12}, "D3(BJ)_dispersion's_part_of_PBE0's_value_kJ_per_mol": 19.7}, "barrier": {"path": "One step, in the reactant's spin, in which a hydrogen moves from the ligand's β carbon to the centre, through a four-membered ring. No other mechanism was searched, and one may be faster.", "search": "It's the lowest found in 32 tries with the learned potential OrbMol-v2, refined in PBE0-D3(BJ). Only the potential's own saddle, which lies close by, was followed downhill to both sides.", "check_against_measurements": "This reaction counts as unchecked, as the check had too few cases like it. A check on 9 measured activation energies (of β-hydride elimination from alkyls of B, Al and Ga, and of the decay of SiH4, Si2H6 and GeH4) missed its marks, as only 5 gave a saddle in PBE0. With ωB97M-V added for such saddles, 9 of the same cases give one, and ωB97M-V is off by a mean of 10 kJ/mol (6.3%), and most on Si2H6, whose saddle lies under its products. Its changes between like molecules are 83% off, and too few are clear for a verdict.", "from_the_separate_reactants_to_the_saddle_without_tunnelling": {"enthalpy_at_298_K_kJ_per_mol": {"ωB97M-V": 273.1, "PBE0-D3(BJ)": 252.2, "r²SCAN-D4": 241.5, "ωB97M(2)": 271.7, "CCSD(T)": 265.8}, "agreement": "The 5 values agree on its sign. They span 32 kJ/mol, or 12% of ωB97M-V's.", "its_parts_kJ_per_mol": {"ωB97M-V electronic energy": 287.1, "spin–orbit shift": 0.0, "PBE0-D3(BJ) zero-point energy": -13.8, "heating to 298 K": -0.3}, "PBE0-D3(BJ)_entropy_at_298_K_J_per_mol_K": 5, "ωB97M-V_Gibbs_energy_at_1_bar_kJ_per_mol": {"298 K": 272, "500 K": 270, "700 K": 269}, "D3(BJ)_dispersion's_part_of_PBE0's_value_kJ_per_mol": -1.5}, "saddle_in_PBE0-D3(BJ)": {"imaginary_wavenumber_cm⁻¹": 839, "breaking": [{"bond": "C–H", "length_Å": 2.005, "order": 0.12}, {"bond": "P–N", "length_Å": 1.629, "order": 0.95}], "forming": [{"bond": "P–H", "length_Å": 1.446, "order": 0.72}], "moving_hydrogen's_intrinsic_charge_e": 0.02, "centre's_intrinsic_charge_e": 1.34, "atoms_Å": "P 0.000 0.000 0.000; C -2.023 -1.297 1.366; N -1.250 -0.096 1.138; C -1.094 0.701 2.339; H -2.063 -1.900 0.464; H -3.044 -1.029 1.658; H -1.595 -1.906 2.172; H -0.685 0.105 3.165; H -2.062 1.098 2.657; H -0.421 1.538 2.156; C -1.812 -0.604 -1.888; N -0.596 -0.987 -1.205; C 0.331 -1.740 -2.020; H -1.601 -0.009 -2.785; H -2.447 -0.015 -1.227; H -2.370 -1.494 -2.193; H -0.117 -2.699 -2.297; H 0.603 -1.199 -2.933; H 1.245 -1.938 -1.463; C 1.352 1.495 -1.212; N 0.200 1.576 -0.358; C -0.764 2.645 -0.373; H 1.109 1.428 -2.275; H 2.114 2.242 -0.987; H 1.424 -0.203 -0.149; H -1.603 2.421 0.292; H -1.160 2.811 -1.381; H -0.291 3.574 -0.042"}}, "rates": {"method": "Transition-state theory for this one path, with no tunnelling or recrossing. It's capped where the step or its reverse would outrun the collisions of hard spheres 5 Å across. It's the forward rate alone, in the high-pressure limit, so a small molecule at a reactor's pressure can be far slower, and a surface far faster. The rates aren't checked against measurements, and an error of 10 kJ/mol changes one 8-fold at 300 °C. The methods share their entropies, whose error can be tenfold too, and isn't in the spread.", "200 °C": {"log10_of_the_rate_per_s": {"ωB97M-V": -16.9, "PBE0-D3(BJ)": -14.6, "r²SCAN-D4": -13.4, "ωB97M(2)": -16.7, "CCSD(T)": -16.1}, "spread_across_methods_in_powers_of_ten": 3.5, "in_ωB97M-V": {"set_by": "the saddle", "ΔH_kJ_per_mol": 273, "log10_of_the_prefactor_of_exp(−ΔH/RT)_per_s": 13.3}}, "300 °C": {"log10_of_the_rate_per_s": {"ωB97M-V": -11.5, "PBE0-D3(BJ)": -9.6, "r²SCAN-D4": -8.6, "ωB97M(2)": -11.4, "CCSD(T)": -10.8}, "spread_across_methods_in_powers_of_ten": 2.9, "in_ωB97M-V": {"set_by": "the saddle", "ΔH_kJ_per_mol": 273, "log10_of_the_prefactor_of_exp(−ΔH/RT)_per_s": 13.4}}, "400 °C": {"log10_of_the_rate_per_s": {"ωB97M-V": -7.7, "PBE0-D3(BJ)": -6.1, "r²SCAN-D4": -5.3, "ωB97M(2)": -7.6, "CCSD(T)": -7.2}, "spread_across_methods_in_powers_of_ten": 2.4, "in_ωB97M-V": {"set_by": "the saddle", "ΔH_kJ_per_mol": 273, "log10_of_the_prefactor_of_exp(−ΔH/RT)_per_s": 13.4}}}, "species": [{"species": "P(NMe2)3", "name": "tris(dimethylamino)phosphine", "formula": "C6H18N3P", "spin": "singlet", "starts_relaxed": {"by the learned potential": 32, "by DFT, until clearly higher": 1}, "in_PBE0-D3(BJ)": {"bonds_to_the_centre": [{"ligand": "NMe2", "count": 1, "distances_Å": {"P–N": 1.734}, "bond_order": 0.83, "relaxed_force_constant_N_per_m": 336, "ligand's_intrinsic_charge_e": -0.31}, {"ligand": "NMe2", "count": 2, "distances_Å": {"P–N": 1.694}, "bond_order": 0.91, "relaxed_force_constant_N_per_m": 362, "ligand's_intrinsic_charge_e": -0.3}], "angles_degrees": {"N–P–N": [97, 98, 111]}, "centre's_charge_e": {"intrinsic": 0.92, "Bader": 2.1}, "dipole_moment_D": 1.17, "highest_filled_level_eV": -5.7, "orbital_gap_eV": 5.45, "zero_point_energy_kJ_per_mol": 655.1, "entropy_at_298_K_J_per_mol_K": 480, "strongest_harmonic_infrared_bands_[cm⁻¹,km/mol]": [[984, 192], [992, 196], [2970, 227], [2983, 168], [3033, 197]], "atoms_Å": "P 0.000 0.000 0.000; C -2.068 -1.007 1.376; N -1.380 0.220 1.026; C -1.124 1.013 2.213; H -2.280 -1.593 0.484; H -3.016 -0.761 1.862; H -1.489 -1.636 2.069; H -0.497 0.486 2.948; H -2.075 1.253 2.696; H -0.627 1.944 1.949; C -2.035 -0.252 -1.886; N -0.806 -0.727 -1.301; C -0.034 -1.582 -2.165; H -1.858 0.370 -2.774; H -2.591 0.333 -1.155; H -2.660 -1.098 -2.193; H -0.605 -2.479 -2.433; H 0.255 -1.081 -3.100; H 0.877 -1.896 -1.653; C 1.641 2.005 -0.688; N 0.298 1.637 -0.322; C -0.703 2.601 -0.706; H 1.757 2.140 -1.773; H 1.929 2.946 -0.204; H 2.335 1.228 -0.366; H -1.680 2.285 -0.343; H -0.757 2.730 -1.796; H -0.475 3.579 -0.268"}}, {"species": "PH(NMe2)2", "name": "bis(dimethylamino)phosphine", "formula": "C4H13N2P", "spin": "singlet", "starts_relaxed": {"by the learned potential": 32, "by DFT, until clearly higher": 1}, "in_PBE0-D3(BJ)": {"bonds_to_the_centre": [{"ligand": "H", "count": 1, "distances_Å": {"P–H": 1.419}, "bond_order": 0.92, "relaxed_force_constant_N_per_m": 325, "ligand's_intrinsic_charge_e": -0.06}, {"ligand": "NMe2", "count": 2, "distances_Å": {"P–N": 1.699}, "bond_order": 0.92, "relaxed_force_constant_N_per_m": 370, "ligand's_intrinsic_charge_e": -0.29}], "angles_degrees": {"H–P–N": [95], "N–P–N": [113]}, "centre's_charge_e": {"intrinsic": 0.65, "Bader": 1.95}, "dipole_moment_D": 1.9, "highest_filled_level_eV": -6.09, "orbital_gap_eV": 5.77, "zero_point_energy_kJ_per_mol": 460.6, "entropy_at_298_K_J_per_mol_K": 401, "strongest_harmonic_infrared_bands_[cm⁻¹,km/mol]": [[988, 218], [1259, 114], [2980, 124], [2988, 174], [3043, 196]], "atoms_Å": "P 0.000 0.000 0.000; H -0.506 -1.238 -0.475; C -0.180 -1.620 2.244; N 0.544 -0.635 1.479; C 1.426 0.184 2.277; H -0.883 -1.170 2.959; H 0.519 -2.241 2.815; H -0.744 -2.272 1.577; H 2.163 -0.441 2.792; H 1.960 0.884 1.634; H 0.889 0.763 3.042; C -2.712 0.052 0.584; N -1.528 0.733 0.123; C -1.574 2.164 0.308; H -2.662 -1.005 0.322; H -3.601 0.478 0.107; H -2.850 0.129 1.672; H -0.663 2.616 -0.087; H -1.667 2.451 1.366; H -2.429 2.590 -0.227"}}, {"species": "MeN=CH2", "name": "N-methylmethanimine", "formula": "C2H5N", "smiles": "C=NC", "spin": "singlet"}], "run_times": ["search over shapes, conformers and spins, with the learned potential OrbMol-v2, 3 runs (8 to 28 atoms): 23 to 97 s each on 4 vCPUs (AMD EPYC).", "PBE0-D3(BJ) relaxations and vibrations, in the DFT code (28 atoms): 115 s on 16 vCPUs (AMD EPYC).", "single points in four functionals, with PBE0's charges and bond orders, in the DFT code, 2 runs (28 atoms): 91 to 131 s each on 16 vCPUs (AMD EPYC).", "PBE0-D3(BJ) relaxations and vibrations, in the DFT code (20 atoms): 79 s on 8 vCPUs (AMD EPYC).", "single points in four functionals, with PBE0's charges and bond orders, in the DFT code (20 atoms): 76 s on 8 vCPUs (AMD EPYC).", "PBE0-D3(BJ) relaxations and vibrations, in the DFT code (8 atoms): 34 s on 4 vCPUs (AMD EPYC).", "single points in four functionals, with PBE0's charges and bond orders, in the DFT code (8 atoms): 23 s on 4 vCPUs (AMD EPYC).", "CCSD(T) in a triple-zeta basis, and MP2 in a quadruple-zeta one, in the DFT code (28 atoms): 28 s on one H200.", "CCSD(T) in a triple-zeta basis, and MP2 in a quadruple-zeta one, in the DFT code (20 atoms): 190 s on 16 vCPUs (AMD EPYC).", "CCSD(T) in a triple-zeta basis, and MP2 in a quadruple-zeta one, in the DFT code (8 atoms): 6 s on 8 vCPUs (AMD EPYC).", "search for the saddle point, with the learned potential OrbMol-v2 (28 atoms): 649 s on 4 vCPUs (AMD EPYC).", "PBE0-D3(BJ) saddle search and vibrations, in the DFT code (28 atoms): 113 s on 16 vCPUs (AMD EPYC).", "CCSD(T) in a triple-zeta basis, and MP2 in a quadruple-zeta one, in the DFT code (28 atoms): 34 s on one H100."]}